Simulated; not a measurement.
{"series": "A film of a tetragonal (P4mm) perovskite-type crystal (001), 17 cation planes thick, ending in AO, at the polar bulk's lattice, between Ir(001) electrodes", "what_changes": "the film", "about": "These values are gathered from the members' own records, and the series may have further members that aren't given here. A pair of members is compared in the methods that have both. The methods disagree on it if two put it in opposite orders, each by more than any stated margin, and it's otherwise too close to tell if one is within that margin. Signs are counted likewise. A percentage is null where the mean size is within the margin. Agreement between methods doesn't show that they're right.", "quantities": [{"quantity": "the electron barrier at the top electrode, with the polarisation pointing towards it, with HSE06's band edges, in eV", "methods_and_checks": ["Each is a shorted, periodic stack at 0 K, relaxed in r²SCAN+rVV10 in VASP from one domain, with interfaces that the learned potential PET-MAD proposed. The other methods are single points on that structure. The electrodes are strained onto the film, by amounts and in cells that can differ between members. An alloy is one ordered arrangement. A stack with an electrode of pure Fe, Co or Ni has collinear spin, and any other has no spin, even if it's magnetic. A barrier is the distance from the Fermi level to the film's band edge, extrapolated to its outermost cations along the straight line of the electrostatic potential at its middle's atoms, whose slope is the field. In a polar (001) fluorite that line is fitted with a tail from each face, which falls to 31% a plane, so its field is the one that the middle would have without the faces' distortions. The values with HSE06's edges are r²SCAN+rVV10's, moved by HSE06's shift of the edge in the film's bulk, so for one bulk their changes are r²SCAN+rVV10's own. These ideal interfaces miss our marks against measured ones, which are rough, oxidised and full of defects. Our 52 barriers with HSE06's edges are a mean of 0.6 eV (28%) off, counting three that we couldn't calculate as wholly wrong, and their changes between electrodes 0.47 eV (94%), with 71% of signs right. In GaN the Fermi level always came out too near the valence band, by up to 1.2 eV. In our own tests, HSE06 in the whole stack differed from its edges alone by a mean of 0.15 eV, and by up to 0.7 (25%). An electrode twice as thick moved two stacks' barriers by up to 0.07 eV (3%), and Quantum ESPRESSO matched VASP's PBEsol barriers to a mean of 0.01 eV (under 1%). Faces of nearly the same energy can have very different barriers, and the search can miss a lower one. Between HfO₂, Hf₀.₅Zr₀.₅O₂ and ZrO₂ on one electrode, beyond the usual shift between those films, 30% of the barriers differed by over 0.25 eV (14% of their mean), and the worst by 2.5 eV, which can reverse the change on switching. So such a difference may come from the face that was found, and not from the film or electrode."], "members": [{"member": "BaTiO₃", "note": "Its cell has 16 Å², with an electrode strained by up to 3%. It has doubts on the k-mesh. ", "HSE06's edges on r²SCAN+rVV10's line-up": 1.19}, {"member": "KNbO₃", "note": "Its cell has 16 Å², with an electrode strained by up to 3%. It has doubts on the k-mesh. "}, {"member": "PbTiO₃", "note": "Its cell has 15 Å², with an electrode strained by up to 1%.", "HSE06's edges on r²SCAN+rVV10's line-up": 1.55}, {"member": "PbZr₀.₅Ti₀.₅O₃", "note": "Its cell has 32 Å², with an electrode strained by up to 4%. Symmetry holds its faces, which may be at a saddle point.", "HSE06's edges on r²SCAN+rVV10's line-up": 1.81}]}, {"quantity": "the electron barrier at the top electrode, with the polarisation pointing towards it, in eV", "methods_and_checks": ["Each is a shorted, periodic stack at 0 K, relaxed in r²SCAN+rVV10 in VASP from one domain, with interfaces that the learned potential PET-MAD proposed. The other methods are single points on that structure. The electrodes are strained onto the film, by amounts and in cells that can differ between members. An alloy is one ordered arrangement. A stack with an electrode of pure Fe, Co or Ni has collinear spin, and any other has no spin, even if it's magnetic. A barrier is the distance from the Fermi level to the film's band edge, extrapolated to its outermost cations along the straight line of the electrostatic potential at its middle's atoms, whose slope is the field. In a polar (001) fluorite that line is fitted with a tail from each face, which falls to 31% a plane, so its field is the one that the middle would have without the faces' distortions. These ideal interfaces miss our marks against measured ones, which are rough, oxidised and full of defects. Our 52 barriers with HSE06's edges are a mean of 0.6 eV (28%) off, counting three that we couldn't calculate as wholly wrong, and their changes between electrodes 0.47 eV (94%), with 71% of signs right. In GaN the Fermi level always came out too near the valence band, by up to 1.2 eV. In our own tests, HSE06 in the whole stack differed from its edges alone by a mean of 0.15 eV, and by up to 0.7 (25%). An electrode twice as thick moved two stacks' barriers by up to 0.07 eV (3%), and Quantum ESPRESSO matched VASP's PBEsol barriers to a mean of 0.01 eV (under 1%). Faces of nearly the same energy can have very different barriers, and the search can miss a lower one. Between HfO₂, Hf₀.₅Zr₀.₅O₂ and ZrO₂ on one electrode, beyond the usual shift between those films, 30% of the barriers differed by over 0.25 eV (14% of their mean), and the worst by 2.5 eV, which can reverse the change on switching. So such a difference may come from the face that was found, and not from the film or electrode."], "members": [{"member": "BaTiO₃", "note": "Its cell has 16 Å², with an electrode strained by up to 3%. It has doubts on the k-mesh. ", "r²SCAN+rVV10": 0.8, "PBEsol": 0.6, "LDA": 0.5, "RPBE": 0.64, "TASK": 0.97}, {"member": "KNbO₃", "note": "Its cell has 16 Å², with an electrode strained by up to 3%. It has doubts on the k-mesh. ", "r²SCAN+rVV10": -0.02, "LDA": -0.14, "RPBE": -0.1, "TASK": 0.1}, {"member": "PbTiO₃", "note": "Its cell has 15 Å², with an electrode strained by up to 1%.", "r²SCAN+rVV10": 1.02, "PBEsol": 0.82, "LDA": 0.74, "RPBE": 0.85, "TASK": 1.19}, {"member": "PbZr₀.₅Ti₀.₅O₃", "note": "Its cell has 32 Å², with an electrode strained by up to 4%. Symmetry holds its faces, which may be at a saddle point.", "r²SCAN+rVV10": 1.51, "PBEsol": 1.24, "LDA": 1.17, "RPBE": 1.28, "TASK": 1.76}]}, {"quantity": "the electron barrier at the top electrode, with the polarisation pointing away from it, with HSE06's band edges, in eV", "methods_and_checks": ["Each is a shorted, periodic stack at 0 K, relaxed in r²SCAN+rVV10 in VASP from one domain, with interfaces that the learned potential PET-MAD proposed. The other methods are single points on that structure. The electrodes are strained onto the film, by amounts and in cells that can differ between members. An alloy is one ordered arrangement. A stack with an electrode of pure Fe, Co or Ni has collinear spin, and any other has no spin, even if it's magnetic. A barrier is the distance from the Fermi level to the film's band edge, extrapolated to its outermost cations along the straight line of the electrostatic potential at its middle's atoms, whose slope is the field. In a polar (001) fluorite that line is fitted with a tail from each face, which falls to 31% a plane, so its field is the one that the middle would have without the faces' distortions. The values with HSE06's edges are r²SCAN+rVV10's, moved by HSE06's shift of the edge in the film's bulk, so for one bulk their changes are r²SCAN+rVV10's own. These ideal interfaces miss our marks against measured ones, which are rough, oxidised and full of defects. Our 52 barriers with HSE06's edges are a mean of 0.6 eV (28%) off, counting three that we couldn't calculate as wholly wrong, and their changes between electrodes 0.47 eV (94%), with 71% of signs right. In GaN the Fermi level always came out too near the valence band, by up to 1.2 eV. In our own tests, HSE06 in the whole stack differed from its edges alone by a mean of 0.15 eV, and by up to 0.7 (25%). An electrode twice as thick moved two stacks' barriers by up to 0.07 eV (3%), and Quantum ESPRESSO matched VASP's PBEsol barriers to a mean of 0.01 eV (under 1%). Faces of nearly the same energy can have very different barriers, and the search can miss a lower one. Between HfO₂, Hf₀.₅Zr₀.₅O₂ and ZrO₂ on one electrode, beyond the usual shift between those films, 30% of the barriers differed by over 0.25 eV (14% of their mean), and the worst by 2.5 eV, which can reverse the change on switching. So such a difference may come from the face that was found, and not from the film or electrode."], "members": [{"member": "BaTiO₃", "note": "Its cell has 16 Å², with an electrode strained by up to 3%. It has doubts on the k-mesh. ", "HSE06's edges on r²SCAN+rVV10's line-up": 0.1}, {"member": "KNbO₃", "note": "Its cell has 16 Å², with an electrode strained by up to 3%. It has doubts on the k-mesh. ", "HSE06's edges on r²SCAN+rVV10's line-up": 0.76}, {"member": "PbTiO₃", "note": "Its cell has 15 Å², with an electrode strained by up to 1%.", "HSE06's edges on r²SCAN+rVV10's line-up": 1.34}, {"member": "PbZr₀.₅Ti₀.₅O₃", "note": "Its cell has 32 Å², with an electrode strained by up to 4%. Symmetry holds its faces, which may be at a saddle point.", "HSE06's edges on r²SCAN+rVV10's line-up": 1.7}]}, {"quantity": "the electron barrier at the top electrode, with the polarisation pointing away from it, in eV", "methods_and_checks": ["Each is a shorted, periodic stack at 0 K, relaxed in r²SCAN+rVV10 in VASP from one domain, with interfaces that the learned potential PET-MAD proposed. The other methods are single points on that structure. The electrodes are strained onto the film, by amounts and in cells that can differ between members. An alloy is one ordered arrangement. A stack with an electrode of pure Fe, Co or Ni has collinear spin, and any other has no spin, even if it's magnetic. A barrier is the distance from the Fermi level to the film's band edge, extrapolated to its outermost cations along the straight line of the electrostatic potential at its middle's atoms, whose slope is the field. In a polar (001) fluorite that line is fitted with a tail from each face, which falls to 31% a plane, so its field is the one that the middle would have without the faces' distortions. These ideal interfaces miss our marks against measured ones, which are rough, oxidised and full of defects. Our 52 barriers with HSE06's edges are a mean of 0.6 eV (28%) off, counting three that we couldn't calculate as wholly wrong, and their changes between electrodes 0.47 eV (94%), with 71% of signs right. In GaN the Fermi level always came out too near the valence band, by up to 1.2 eV. In our own tests, HSE06 in the whole stack differed from its edges alone by a mean of 0.15 eV, and by up to 0.7 (25%). An electrode twice as thick moved two stacks' barriers by up to 0.07 eV (3%), and Quantum ESPRESSO matched VASP's PBEsol barriers to a mean of 0.01 eV (under 1%). Faces of nearly the same energy can have very different barriers, and the search can miss a lower one. Between HfO₂, Hf₀.₅Zr₀.₅O₂ and ZrO₂ on one electrode, beyond the usual shift between those films, 30% of the barriers differed by over 0.25 eV (14% of their mean), and the worst by 2.5 eV, which can reverse the change on switching. So such a difference may come from the face that was found, and not from the film or electrode."], "members": [{"member": "BaTiO₃", "note": "Its cell has 16 Å², with an electrode strained by up to 3%. It has doubts on the k-mesh. ", "r²SCAN+rVV10": -0.29, "PBEsol": -0.3, "LDA": -0.29, "RPBE": -0.28, "TASK": -0.28}, {"member": "KNbO₃", "note": "Its cell has 16 Å², with an electrode strained by up to 3%. It has doubts on the k-mesh. ", "r²SCAN+rVV10": 0.54, "PBEsol": 0.35, "LDA": 0.33, "RPBE": 0.38, "TASK": 0.72}, {"member": "PbTiO₃", "note": "Its cell has 15 Å², with an electrode strained by up to 1%.", "r²SCAN+rVV10": 0.82, "PBEsol": 0.65, "LDA": 0.6, "RPBE": 0.68, "TASK": 1.03}, {"member": "PbZr₀.₅Ti₀.₅O₃", "note": "Its cell has 32 Å², with an electrode strained by up to 4%. Symmetry holds its faces, which may be at a saddle point.", "r²SCAN+rVV10": 1.4, "PBEsol": 1.17, "LDA": 1.13, "RPBE": 1.22, "TASK": 1.67}], "agreement": {"margin": 0.05, "all methods": {"on_each_member's_sign": {"agree": 4, "disagree": 0}, "on_each_pair's_order": {"agree": 6, "disagree": 0}}, "PBEsol against r²SCAN+rVV10": {"on_each_member's_sign": {"agree": 4, "disagree": 0}, "on_each_pair's_order": {"agree": 6, "disagree": 0}, "mean_difference": -0.15, "mean_absolute_difference_as_percent_of_the_mean_size": 19.7, "mean_absolute_difference_in_changes_between_members_as_percent_of_their_mean_size": 12.7}, "LDA against r²SCAN+rVV10": {"on_each_member's_sign": {"agree": 4, "disagree": 0}, "on_each_pair's_order": {"agree": 6, "disagree": 0}, "mean_difference": -0.175, "mean_absolute_difference_as_percent_of_the_mean_size": 23.0, "mean_absolute_difference_in_changes_between_members_as_percent_of_their_mean_size": 15.3}, "RPBE against r²SCAN+rVV10": {"on_each_member's_sign": {"agree": 4, "disagree": 0}, "on_each_pair's_order": {"agree": 6, "disagree": 0}, "mean_difference": -0.117, "mean_absolute_difference_as_percent_of_the_mean_size": 16.1, "mean_absolute_difference_in_changes_between_members_as_percent_of_their_mean_size": 11.0}, "TASK against r²SCAN+rVV10": {"on_each_member's_sign": {"agree": 4, "disagree": 0}, "on_each_pair's_order": {"agree": 6, "disagree": 0}, "mean_difference": 0.167, "mean_absolute_difference_as_percent_of_the_mean_size": 22.0, "mean_absolute_difference_in_changes_between_members_as_percent_of_their_mean_size": 15.1}}}, {"quantity": "the upward polarisation in the film's middle, as a share of the bulk's at the same strain, after relaxing from the upward state", "methods_and_checks": ["Each is a shorted, periodic stack at 0 K, relaxed in r²SCAN+rVV10 in VASP from one domain, with interfaces that the learned potential PET-MAD proposed. The other methods are single points on that structure. The electrodes are strained onto the film, by amounts and in cells that can differ between members. An alloy is one ordered arrangement. A stack with an electrode of pure Fe, Co or Ni has collinear spin, and any other has no spin, even if it's magnetic. The barriers' changes on switching also miss our mark. Eight are a mean of 0.7 eV (130%) from measured ones, which is worse than guessing no change. SrRuO₃'s screening length on BaTiO₃ is 2.1 and 3.4 times two measured ones. An electrode twice as thick moved two stacks' changes by 0.05 eV (14 and 10%). Faces of nearly the same energy can have very different barriers, and the search can miss a lower one. Between HfO₂, Hf₀.₅Zr₀.₅O₂ and ZrO₂ on one electrode, beyond the usual shift between those films, 30% of the barriers differed by over 0.25 eV (14% of their mean), and the worst by 2.5 eV, which can reverse the change on switching. So such a difference may come from the face that was found, and not from the film or electrode."], "members": [{"member": "BaTiO₃", "note": "Its cell has 16 Å², with an electrode strained by up to 3%. It has doubts on the k-mesh. ", "r²SCAN+rVV10": 1.23}, {"member": "KNbO₃", "note": "Its cell has 16 Å², with an electrode strained by up to 3%. It has doubts on the k-mesh. ", "r²SCAN+rVV10": 0.86}, {"member": "PbTiO₃", "note": "Its cell has 15 Å², with an electrode strained by up to 1%.", "r²SCAN+rVV10": 1.04}, {"member": "PbZr₀.₅Ti₀.₅O₃", "note": "Its cell has 32 Å², with an electrode strained by up to 4%. Symmetry holds its faces, which may be at a saddle point.", "r²SCAN+rVV10": 1.02}]}, {"quantity": "the top electrode's electron barrier with the polarisation pointing away from it, less that with it pointing towards it, in eV", "methods_and_checks": ["Each is a shorted, periodic stack at 0 K, relaxed in r²SCAN+rVV10 in VASP from one domain, with interfaces that the learned potential PET-MAD proposed. The other methods are single points on that structure. The electrodes are strained onto the film, by amounts and in cells that can differ between members. An alloy is one ordered arrangement. A stack with an electrode of pure Fe, Co or Ni has collinear spin, and any other has no spin, even if it's magnetic. A barrier is the distance from the Fermi level to the film's band edge, extrapolated to its outermost cations along the straight line of the electrostatic potential at its middle's atoms, whose slope is the field. In a polar (001) fluorite that line is fitted with a tail from each face, which falls to 31% a plane, so its field is the one that the middle would have without the faces' distortions. A cubic electrode on a perovskite starts from one registry in both polarities, and otherwise each polarity has its own lowest interfaces. A change in their bonding can outweigh the imperfect screening, and reverse the sign. The barriers' changes on switching also miss our mark. Eight are a mean of 0.7 eV (130%) from measured ones, which is worse than guessing no change. SrRuO₃'s screening length on BaTiO₃ is 2.1 and 3.4 times two measured ones. An electrode twice as thick moved two stacks' changes by 0.05 eV (14 and 10%). Faces of nearly the same energy can have very different barriers, and the search can miss a lower one. Between HfO₂, Hf₀.₅Zr₀.₅O₂ and ZrO₂ on one electrode, beyond the usual shift between those films, 30% of the barriers differed by over 0.25 eV (14% of their mean), and the worst by 2.5 eV, which can reverse the change on switching. So such a difference may come from the face that was found, and not from the film or electrode."]}, {"quantity": "the top electrode's effective screening length, in Å", "methods_and_checks": ["Each is a shorted, periodic stack at 0 K, relaxed in r²SCAN+rVV10 in VASP from one domain, with interfaces that the learned potential PET-MAD proposed. The other methods are single points on that structure. The electrodes are strained onto the film, by amounts and in cells that can differ between members. An alloy is one ordered arrangement. A stack with an electrode of pure Fe, Co or Ni has collinear spin, and any other has no spin, even if it's magnetic. A barrier is the distance from the Fermi level to the film's band edge, extrapolated to its outermost cations along the straight line of the electrostatic potential at its middle's atoms, whose slope is the field. In a polar (001) fluorite that line is fitted with a tail from each face, which falls to 31% a plane, so its field is the one that the middle would have without the faces' distortions. The effective screening length is ε₀ times the barrier's change on switching, over the displacement field's. A cubic electrode on a perovskite starts from one registry in both polarities, and otherwise each polarity has its own lowest interfaces. A change in their bonding can outweigh the imperfect screening, and reverse the sign. The barriers' changes on switching also miss our mark. Eight are a mean of 0.7 eV (130%) from measured ones, which is worse than guessing no change. SrRuO₃'s screening length on BaTiO₃ is 2.1 and 3.4 times two measured ones. An electrode twice as thick moved two stacks' changes by 0.05 eV (14 and 10%). Faces of nearly the same energy can have very different barriers, and the search can miss a lower one. Between HfO₂, Hf₀.₅Zr₀.₅O₂ and ZrO₂ on one electrode, beyond the usual shift between those films, 30% of the barriers differed by over 0.25 eV (14% of their mean), and the worst by 2.5 eV, which can reverse the change on switching. So such a difference may come from the face that was found, and not from the film or electrode."]}, {"quantity": "the field along the polarisation, in MV/cm", "methods_and_checks": ["Each is a shorted, periodic stack at 0 K, relaxed in r²SCAN+rVV10 in VASP from one domain, with interfaces that the learned potential PET-MAD proposed. The other methods are single points on that structure. The electrodes are strained onto the film, by amounts and in cells that can differ between members. An alloy is one ordered arrangement. A stack with an electrode of pure Fe, Co or Ni has collinear spin, and any other has no spin, even if it's magnetic. A barrier is the distance from the Fermi level to the film's band edge, extrapolated to its outermost cations along the straight line of the electrostatic potential at its middle's atoms, whose slope is the field. In a polar (001) fluorite that line is fitted with a tail from each face, which falls to 31% a plane, so its field is the one that the middle would have without the faces' distortions. A cubic electrode on a perovskite starts from one registry in both polarities, and otherwise each polarity has its own lowest interfaces. A change in their bonding can outweigh the imperfect screening, and reverse the sign. The barriers' changes on switching also miss our mark. Eight are a mean of 0.7 eV (130%) from measured ones, which is worse than guessing no change. SrRuO₃'s screening length on BaTiO₃ is 2.1 and 3.4 times two measured ones. An electrode twice as thick moved two stacks' changes by 0.05 eV (14 and 10%). Faces of nearly the same energy can have very different barriers, and the search can miss a lower one. Between HfO₂, Hf₀.₅Zr₀.₅O₂ and ZrO₂ on one electrode, beyond the usual shift between those films, 30% of the barriers differed by over 0.25 eV (14% of their mean), and the worst by 2.5 eV, which can reverse the change on switching. So such a difference may come from the face that was found, and not from the film or electrode."]}]}